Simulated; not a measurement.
{"series": "Ions by the loss of vinyl from M(vinyl)Cl2, in the gas", "what_changes": "the central atom, M", "about": "These values are gathered from the members' own records, and the series may have further members that aren't given here. A pair of members is compared in the methods that have both. The methods disagree on it if two put it in opposite orders, each by more than any stated margin, and it's otherwise too close to tell if one is within that margin. Signs are counted likewise. A percentage is null where the mean size is within the margin. Agreement between methods doesn't show that they're right.", "quantities": [{"quantity": "the threshold at 0 K of dissociative attachment, with the electron on what is lost, in eV", "methods_and_checks": ["A threshold is the least energy that an electron has to bring for the parts at rest, with no barrier or resonance calculated, and a negative one means that the step gives out energy. Single points in PySCF, in a triple-zeta basis with diffuse functions (quadruple zeta for CCSD(T)), on ωB97X-D3(BJ) structures, with a shared spin–orbit shift and, unless the value is vertical, zero-point energy. A member may never have been made. Each ion has the lowest form that any start reached. Other isomers weren't searched for, and may lie lower. Thresholds of attachment aren't checked against measurements."], "members": [{"member": "e⁻ + Sc(vinyl)Cl2 → ScCl2 + C2H3⁻", "note": "Sc(vinyl)Cl2 has 1 further Sc–C contact at a bonding distance (2.43 Å) and 1 further Sc–H contact at a bonding distance (2.16 Å). ωB97M-V is 0.42 eV from CCSD(T) for this value, so the main value is unsure.", "ωB97M-V": 2.81, "PBE0-D3(BJ)": 3.0, "r²SCAN-D4": 2.99, "B2GP-PLYP-D3(BJ)": 3.1, "CCSD(T)": 3.22}, {"member": "e⁻ + Y(vinyl)Cl2 → YCl2 + C2H3⁻", "note": "Y(vinyl)Cl2 has 1 further Y–C contact at a bonding distance (2.60 Å) and 1 further Y–H contact at a bonding distance (2.30 Å).", "ωB97M-V": 2.89, "PBE0-D3(BJ)": 2.88, "r²SCAN-D4": 2.88, "B2GP-PLYP-D3(BJ)": 2.86, "CCSD(T)": 2.87}, {"member": "e⁻ + La(vinyl)Cl2 → LaCl2 + C2H3⁻", "note": "La(vinyl)Cl2 has 1 further La–C contact at a bonding distance (2.80 Å) and 1 further La–H contact at a bonding distance (2.48 Å).", "ωB97M-V": 2.85, "PBE0-D3(BJ)": 2.8, "r²SCAN-D4": 2.74, "B2GP-PLYP-D3(BJ)": 2.8, "CCSD(T)": 2.78}, {"member": "e⁻ + B(vinyl)Cl2 → BCl2 + C2H3⁻", "ωB97M-V": 4.36, "PBE0-D3(BJ)": 4.33, "r²SCAN-D4": 4.16, "B2GP-PLYP-D3(BJ)": 4.36, "CCSD(T)": 4.3}, {"member": "e⁻ + Al(vinyl)Cl2 → AlCl2 + C2H3⁻", "ωB97M-V": 3.3, "PBE0-D3(BJ)": 3.24, "r²SCAN-D4": 3.16, "B2GP-PLYP-D3(BJ)": 3.32, "CCSD(T)": 3.28}, {"member": "e⁻ + Si(vinyl)Cl2 → SiCl2 + C2H3⁻", "ωB97M-V": 1.53, "PBE0-D3(BJ)": 1.98, "r²SCAN-D4": 2.01, "B2GP-PLYP-D3(BJ)": 1.83, "CCSD(T)": 1.68}, {"member": "e⁻ + Sb(vinyl)Cl2 → SbCl2 + C2H3⁻", "ωB97M-V": 2.11, "PBE0-D3(BJ)": 2.23, "r²SCAN-D4": 2.13, "B2GP-PLYP-D3(BJ)": 2.23, "CCSD(T)": 2.17}], "agreement": {"margin": 0.05, "all methods": {"on_each_member's_sign": {"agree": 7, "disagree": 0}, "on_each_pair's_order": {"agree": 18, "disagree": 1, "too_close_to_tell": 2}}, "PBE0-D3(BJ) against ωB97M-V": {"on_each_member's_sign": {"agree": 7, "disagree": 0}, "on_each_pair's_order": {"agree": 18, "disagree": 1, "too_close_to_tell": 2}, "mean_difference": 0.0871, "mean_absolute_difference_as_percent_of_the_mean_size": 4.6, "mean_absolute_difference_in_changes_between_members_as_percent_of_their_mean_size": 19.7}, "r²SCAN-D4 against ωB97M-V": {"on_each_member's_sign": {"agree": 7, "disagree": 0}, "on_each_pair's_order": {"agree": 18, "disagree": 1, "too_close_to_tell": 2}, "mean_difference": 0.0314, "mean_absolute_difference_as_percent_of_the_mean_size": 5.7, "mean_absolute_difference_in_changes_between_members_as_percent_of_their_mean_size": 25.7}, "B2GP-PLYP-D3(BJ) against ωB97M-V": {"on_each_member's_sign": {"agree": 7, "disagree": 0}, "on_each_pair's_order": {"agree": 18, "disagree": 1, "too_close_to_tell": 2}, "mean_difference": 0.0929, "mean_absolute_difference_as_percent_of_the_mean_size": 4.1, "mean_absolute_difference_in_changes_between_members_as_percent_of_their_mean_size": 16.5}, "CCSD(T) against ωB97M-V": {"on_each_member's_sign": {"agree": 7, "disagree": 0}, "on_each_pair's_order": {"agree": 18, "disagree": 1, "too_close_to_tell": 2}, "mean_difference": 0.0643, "mean_absolute_difference_as_percent_of_the_mean_size": 4.0, "mean_absolute_difference_in_changes_between_members_as_percent_of_their_mean_size": 17.7}}}, {"quantity": "the threshold at 0 K of dissociative ionisation, in eV", "methods_and_checks": ["A threshold is the least energy that an electron has to bring for the parts at rest, with no barrier or resonance calculated, and a negative one means that the step gives out energy. Single points in PySCF, in a triple-zeta basis with diffuse functions (quadruple zeta for CCSD(T)), on ωB97X-D3(BJ) structures, with a shared spin–orbit shift and, unless the value is vertical, zero-point energy. A member may never have been made. Each ion has the lowest form that any start reached. Other isomers weren't searched for, and may lie lower. The check that follows covers only the members that are marked as within it. On 16 measured thresholds of dissociative ionisation (of halomethanes, three hydrides and three carbonyls), ωB97M-V is off by a mean of 0.25 eV (2.1%), which passes the limit of 3% that was set beforehand, as do its trends."], "members": [{"member": "e⁻ + Sc(vinyl)Cl2 → ScCl2⁺ + C2H3 + 2 e⁻", "note": "Sc(vinyl)Cl2 has 1 further Sc–C contact at a bonding distance (2.43 Å) and 1 further Sc–H contact at a bonding distance (2.16 Å).", "ωB97M-V": 10.68, "PBE0-D3(BJ)": 10.54, "r²SCAN-D4": 10.39, "B2GP-PLYP-D3(BJ)": 10.71, "CCSD(T)": 10.81}, {"member": "e⁻ + Y(vinyl)Cl2 → YCl2⁺ + C2H3 + 2 e⁻", "note": "Y(vinyl)Cl2 has 1 further Y–C contact at a bonding distance (2.60 Å) and 1 further Y–H contact at a bonding distance (2.30 Å).", "ωB97M-V": 10.15, "PBE0-D3(BJ)": 9.97, "r²SCAN-D4": 9.86, "B2GP-PLYP-D3(BJ)": 10.09, "CCSD(T)": 10.17}, {"member": "e⁻ + La(vinyl)Cl2 → LaCl2⁺ + C2H3 + 2 e⁻", "note": "La(vinyl)Cl2 has 1 further La–C contact at a bonding distance (2.80 Å) and 1 further La–H contact at a bonding distance (2.48 Å).", "ωB97M-V": 9.4, "PBE0-D3(BJ)": 9.26, "r²SCAN-D4": 9.13, "B2GP-PLYP-D3(BJ)": 9.36, "CCSD(T)": 9.38}, {"member": "e⁻ + B(vinyl)Cl2 → BCl2⁺ + C2H3 + 2 e⁻", "ωB97M-V": 12.26, "PBE0-D3(BJ)": 12.3, "r²SCAN-D4": 12.1, "B2GP-PLYP-D3(BJ)": 12.27, "CCSD(T)": 12.31}, {"member": "e⁻ + Al(vinyl)Cl2 → AlCl2⁺ + C2H3 + 2 e⁻", "ωB97M-V": 11.74, "PBE0-D3(BJ)": 11.7, "r²SCAN-D4": 11.58, "B2GP-PLYP-D3(BJ)": 11.73, "CCSD(T)": 11.77}, {"member": "e⁻ + Si(vinyl)Cl2 → SiCl2⁺ + C2H3 + 2 e⁻", "ωB97M-V": 11.86, "PBE0-D3(BJ)": 11.96, "r²SCAN-D4": 11.8, "B2GP-PLYP-D3(BJ)": 11.93, "CCSD(T)": 11.97}, {"member": "e⁻ + Sb(vinyl)Cl2 → SbCl2⁺ + C2H3 + 2 e⁻", "ωB97M-V": 11.14, "PBE0-D3(BJ)": 11.08, "r²SCAN-D4": 10.93, "B2GP-PLYP-D3(BJ)": 11.12, "CCSD(T)": 11.11}], "agreement": {"margin": 0.05, "all methods": {"on_each_member's_sign": {"agree": 7, "disagree": 0}, "on_each_pair's_order": {"agree": 21, "disagree": 0}}, "PBE0-D3(BJ) against ωB97M-V": {"on_each_member's_sign": {"agree": 7, "disagree": 0}, "on_each_pair's_order": {"agree": 21, "disagree": 0}, "mean_difference": -0.06, "mean_absolute_difference_as_percent_of_the_mean_size": 0.9, "mean_absolute_difference_in_changes_between_members_as_percent_of_their_mean_size": 10.0}, "r²SCAN-D4 against ωB97M-V": {"on_each_member's_sign": {"agree": 7, "disagree": 0}, "on_each_pair's_order": {"agree": 21, "disagree": 0}, "mean_difference": -0.206, "mean_absolute_difference_as_percent_of_the_mean_size": 1.9, "mean_absolute_difference_in_changes_between_members_as_percent_of_their_mean_size": 8.1}, "B2GP-PLYP-D3(BJ) against ωB97M-V": {"on_each_member's_sign": {"agree": 7, "disagree": 0}, "on_each_pair's_order": {"agree": 21, "disagree": 0}, "mean_difference": -0.00286, "mean_absolute_difference_as_percent_of_the_mean_size": 0.3, "mean_absolute_difference_in_changes_between_members_as_percent_of_their_mean_size": 4.3}, "CCSD(T) against ωB97M-V": {"on_each_member's_sign": {"agree": 7, "disagree": 0}, "on_each_pair's_order": {"agree": 21, "disagree": 0}, "mean_difference": 0.0414, "mean_absolute_difference_as_percent_of_the_mean_size": 0.5, "mean_absolute_difference_in_changes_between_members_as_percent_of_their_mean_size": 5.9}}}, {"quantity": "the threshold at 0 K of dissociative attachment, with the electron on what remains, in eV", "methods_and_checks": ["A threshold is the least energy that an electron has to bring for the parts at rest, with no barrier or resonance calculated, and a negative one means that the step gives out energy. Single points in PySCF, in a triple-zeta basis with diffuse functions (quadruple zeta for CCSD(T)), on ωB97X-D3(BJ) structures, with a shared spin–orbit shift and, unless the value is vertical, zero-point energy. A member may never have been made. Each ion has the lowest form that any start reached. Other isomers weren't searched for, and may lie lower. Thresholds of attachment aren't checked against measurements."], "members": [{"member": "e⁻ + Sc(vinyl)Cl2 → ScCl2⁻ + C2H3", "note": "Sc(vinyl)Cl2 has 1 further Sc–C contact at a bonding distance (2.43 Å) and 1 further Sc–H contact at a bonding distance (2.16 Å). In the reference determinant of CCSD(T), ScCl2⁻ is a mixture of spins (⟨S²⟩ is 0.34, against 0.00 for a pure singlet), which makes CCSD(T) less sure.", "ωB97M-V": 1.94, "PBE0-D3(BJ)": 2.02, "r²SCAN-D4": 2.02, "B2GP-PLYP-D3(BJ)": 2.07, "CCSD(T)": 2.13}, {"member": "e⁻ + Y(vinyl)Cl2 → YCl2⁻ + C2H3", "note": "Y(vinyl)Cl2 has 1 further Y–C contact at a bonding distance (2.60 Å) and 1 further Y–H contact at a bonding distance (2.30 Å).", "ωB97M-V": 2.0, "PBE0-D3(BJ)": 2.04, "r²SCAN-D4": 2.15, "B2GP-PLYP-D3(BJ)": 1.94, "CCSD(T)": 1.89}, {"member": "e⁻ + La(vinyl)Cl2 → LaCl2⁻ + C2H3", "note": "La(vinyl)Cl2 has 1 further La–C contact at a bonding distance (2.80 Å) and 1 further La–H contact at a bonding distance (2.48 Å).", "ωB97M-V": 2.27, "PBE0-D3(BJ)": 2.2, "r²SCAN-D4": 2.01, "B2GP-PLYP-D3(BJ)": 2.14, "CCSD(T)": 1.99}, {"member": "e⁻ + B(vinyl)Cl2 → BCl2⁻ + C2H3", "ωB97M-V": 3.63, "PBE0-D3(BJ)": 3.69, "r²SCAN-D4": 3.53, "B2GP-PLYP-D3(BJ)": 3.74, "CCSD(T)": 3.53}, {"member": "e⁻ + Al(vinyl)Cl2 → AlCl2⁻ + C2H3", "ωB97M-V": 1.58, "PBE0-D3(BJ)": 1.54, "r²SCAN-D4": 1.54, "B2GP-PLYP-D3(BJ)": 1.67, "CCSD(T)": 1.6}, {"member": "e⁻ + Si(vinyl)Cl2 → SiCl2⁻ + C2H3", "ωB97M-V": 1.16, "PBE0-D3(BJ)": 1.2, "r²SCAN-D4": 1.13, "B2GP-PLYP-D3(BJ)": 1.26, "CCSD(T)": 1.19}, {"member": "e⁻ + Sb(vinyl)Cl2 → SbCl2⁻ + C2H3", "note": "The methods disagree on the spin of SbCl2⁻: the triplet is lower in PBE0-D3(BJ) and r²SCAN-D4, by up to 0.10 eV. The relaxed SbCl2⁻ is taken as the singlet in every method.", "ωB97M-V": 0.93, "PBE0-D3(BJ)": 0.96, "r²SCAN-D4": 0.86, "B2GP-PLYP-D3(BJ)": 1.01, "CCSD(T)": 0.94}], "agreement": {"margin": 0.05, "all methods": {"on_each_member's_sign": {"agree": 7, "disagree": 0}, "on_each_pair's_order": {"agree": 18, "disagree": 3}}, "PBE0-D3(BJ) against ωB97M-V": {"on_each_member's_sign": {"agree": 7, "disagree": 0}, "on_each_pair's_order": {"agree": 20, "disagree": 0, "too_close_to_tell": 1}, "mean_difference": 0.02, "mean_absolute_difference_as_percent_of_the_mean_size": 2.7, "mean_absolute_difference_in_changes_between_members_as_percent_of_their_mean_size": 6.1}, "r²SCAN-D4 against ωB97M-V": {"on_each_member's_sign": {"agree": 7, "disagree": 0}, "on_each_pair's_order": {"agree": 19, "disagree": 1, "too_close_to_tell": 1}, "mean_difference": -0.0386, "mean_absolute_difference_as_percent_of_the_mean_size": 5.4, "mean_absolute_difference_in_changes_between_members_as_percent_of_their_mean_size": 15.2}, "B2GP-PLYP-D3(BJ) against ωB97M-V": {"on_each_member's_sign": {"agree": 7, "disagree": 0}, "on_each_pair's_order": {"agree": 20, "disagree": 1}, "mean_difference": 0.0457, "mean_absolute_difference_as_percent_of_the_mean_size": 5.2, "mean_absolute_difference_in_changes_between_members_as_percent_of_their_mean_size": 10.6}, "CCSD(T) against ωB97M-V": {"on_each_member's_sign": {"agree": 7, "disagree": 0}, "on_each_pair's_order": {"agree": 19, "disagree": 2}, "mean_difference": -0.0343, "mean_absolute_difference_as_percent_of_the_mean_size": 5.5, "mean_absolute_difference_in_changes_between_members_as_percent_of_their_mean_size": 16.9}}}]}